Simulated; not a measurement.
{"formula": "BaPdCuSi2", "space_group": "I-4m2", "property": "orbital make-up of the electronic states", "method": {"name": "r²SCAN, with Löwdin's projections of the states", "program": "our DFT code", "known_error": "In our tests on 61 crystals, our DFT code and VASP agreed within 0.05 eV on a centre and 1 point on a share nine times in ten, but another choice of orbitals often changes a share by 10 to 60% of itself, and typically moves a centre by 0.1 eV, or by 0.3 for an early metal's d and 0.7 for a metal's p."}, "notes": ["Our DFT code projects the states on free atoms' orbitals, made orthogonal by Löwdin's method, and our own script averages over energy, so counts and shares are approximate.", "A shell's centre is the mean energy of the middle 80% of its filled states, over all its element's atoms, and its marks are the means around their 10% and 90% points. Its count includes its share of the bonds, so a formally empty shell has one too.", "Energies are from the Fermi level, and states are counted down to −12 eV, or −17 for Ba 5p and Si 3p. A shell may have gaps between its marks, so its centre is a mean and needn't be a level. Weight in a distant band can pull a mark far out, and the centre too.", "Densities of states are of both spins, and are converged to about 5%, except beside narrow peaks and in dips. Those at the Fermi level are averaged over about 0.1 eV, so beside a steep edge they take in its tail.", "The rest of the states lies in shells that aren't named, such as most elements' outer s, or in no orbital, as between the atoms. Most metals' empty p shells aren't projected on, so their neighbours' counts and shares take in part of that weight.", "The empty d shell of Ba is projected on for the shares, and not for the counts.", "The d shell of Ba is wide enough to take in part of the neighbours' states, so its weight at the Fermi level can be too high.", "These states are calculated without spin–orbit coupling, which would split Ba 5p."], "caution": "The crystal's structure or ground state is in some doubt; see the notes after the results.", "values": {"filled_shells": {"Ba 5p": {"electrons_per_atom": 6.0, "centre_eV": -12.87, "lower_mark_eV": -13.2, "upper_mark_eV": -10.7}, "Pd 4d": {"electrons_per_atom": 9.3, "centre_eV": -3.49, "lower_mark_eV": -4.9, "upper_mark_eV": -1.7}, "Cu 3d": {"electrons_per_atom": 9.7, "centre_eV": -3.14, "lower_mark_eV": -4.0, "upper_mark_eV": -2.3}, "Si 3p": {"electrons_per_atom": 3.2, "centre_eV": -2.69, "lower_mark_eV": -6.1, "upper_mark_eV": -0.3}}, "states_at_the_fermi_level_per_eV_per_atom": 0.51, "mean_states_per_eV_per_atom_in_ranges_from_the_fermi_level": {"−1.5 to 0 eV": 0.65, "−0.3 to 0 eV": 0.72, "0 to 0.3 eV": 0.43, "0 to 1.5 eV": 0.34}, "shares_at_the_fermi_level_percent": {"Si 3p": 46, "Ba 5d": 23, "Pd 4d": 13, "Cu 3d": 6, "the rest": 12}, "states_at_the_fermi_level_per_eV_per_atom_of_its_element": {"Ba 5d": 0.58, "Pd 4d": 0.33, "Cu 3d": 0.16, "Si 3p": 0.59}}, "structure": {"cell": {"a": 4.397, "c": 10.089}, "sites": [["Ba", "2a", 0, 0, 0], ["Pd", "2c", 0, 0.5, 0.25], ["Cu", "2d", 0, 0.5, 0.75], ["Si", "4e", 0, 0, 0.368]], "relaxed_in": "r²SCAN", "starting_structure": "a calculated one from the Alexandria database"}, "ground_state": {"method": "r²SCAN", "program": "our DFT code", "energy_above_hull_meV_per_atom": 119, "magnetic_order": "none"}, "notes_on_the_results": {"notes": ["Within 1.5 eV of the Fermi level the density of states, per eV and atom and averaged over about 0.1 eV, is highest (0.81) at −0.25 eV. It stays above half of that from −1.58 to +0.23 eV, which reaches beyond those 1.5 eV. Within 1.5 eV of the Fermi level it is lowest (0.18) at the upper end of that range.", "The remaining notes are on the crystal's structure and ground state.", "Started from a learned potential's guess instead, DFT relaxes the crystal into another form, with space group I-4m2 and 20.77 Å³ per atom, which is 9 meV per atom lower, and which the energy above the hull doesn't count."]}, "run_times": {"this_property": ["Our DFT code, r²SCAN single point with density of states, 2 runs (5 atoms, 9×9×9 k-mesh, 16×16×16 k-mesh for the density of states): 45 to 47 s each on 4 vCPUs (AMD EPYC).", "Of these, the runs added for the analysis of the shells (methods run: r²SCAN) used 3.0 vCPU-minutes.", "Of these, the runs added for the analysis of the Fermi level (methods run: r²SCAN) used 3.1 vCPU-minutes.", "A calculation may also rest on runs that weren't added for it."]}}